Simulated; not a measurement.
{"formula": "AuIrS2", "space_group": "R-3m", "property": "refractive index and optical absorption", "method": {"name": "r²SCAN by independent particles, moved to HSE06's gap, without excitons, local fields, phonons or spin–orbit coupling", "program": "dft", "known_error": "In our tests on 54 crystals with direct gaps over 1.2 eV, it missed the refractive index measured below the gap by 3% on average, while Abbe numbers were about a quarter too high, and absorption near the edge was often only half the measured."}, "notes": ["The onsets share the error of HSE06's gap. In our tests on nine compounds of Pd, Pt or Ir without moments, none an oxide, fluoride or chloride, HSE06 missed the measured gap by 0.3 eV on average, either way.", "Coordinates of k are in the reciprocal axes of the conventional cell.", "The remaining notes are on the crystal's structure and ground state.", "The gap in r²SCAN is typically 20 to 30% too narrow, by our tests."], "values": {"refractive_index_at_long_wavelengths": 3.1, "electronic_permittivity": 9.64, "refractive_index_at_589_nm": 3.47, "refractive_index_at_589_nm_by_polarisation": {"across c": 3.39, "along c": 3.64}, "birefringence_at_long_wavelengths": 0.126, "birefringence_at_589_nm": 0.254, "abbe_number": null, "onset_of_direct_absorption_at_1_per_μm_eV": 2.51, "onset_above_band_gap_eV": 0.42, "onset_of_direct_absorption_at_10_per_μm_eV": 2.67, "direct_absorption_at_589_nm_per_μm": 0, "efficiency_of_an_ideal_solar_cell_0.5_μm_thick_by_direct_absorption_percent": 9.9}, "structure": {"cell": {"a": 3.582, "c": 20.759}, "sites": [["Au", "3a", 0, 0, 0], ["Ir", "3b", 0, 0, 0.5], ["S", "6c", 0, 0, 0.1109]], "relaxed_in": "r²SCAN", "starting_structure": "a calculated one from the Open Quantum Materials Database"}, "ground_state": {"method": "r²SCAN", "program": "dft", "energy_above_hull_meV_per_atom": 0, "magnetic_order": "none"}, "notes_on_the_results": {"notes": ["Every transition is moved up by 0.85 eV, which makes the least direct gap 2.51 eV, as in HSE06. The band gap in HSE06 is 2.08 eV, and without phonons nothing is absorbed between the two.", "The transition across r²SCAN's least direct gap, at a point near k = (0, 0.26, 1), is allowed: its Kane energy 2|p|²/m is 1.43 eV, as a mean over polarisations (0.45 across c and 3.4 along c).", "The polarisations' onsets lie close together: their spread, from where one reaches 1 per μm to where all do, is 0.02 eV.", "Up to 10 eV, the mean ε₂, smoothed, has peaks of 14 at 4.1 eV, 14 at 5.5 eV and 7.6 at 7.8 eV.", "The mean index rises by 0.6192 from 656 to 486 nm, for an Abbe number of 4.0, which doesn't count, since the crystal absorbs at or near those wavelengths.", "Sunlight (AM1.5G) offers 12.8 mA/cm² above the band gap of 2.08 eV, of which a film 500 nm thick on a mirror, with no reflection at its front, absorbs 6.1 by direct transitions. With only the radiative loss of a perfect absorber with that gap, a film's efficiency would be 9.9%. With so indirect a gap a real film also absorbs with a phonon's help, as silicon does, and could be far more efficient."]}, "run_times": {"this_property": ["HSE06 single point with band energies (4 atoms, 256 k-points, bands at 6 k-points): 15 s on 16 vCPUs (AMD EPYC).", "r²SCAN single point with independent-particle optics, 2 runs (4 atoms, 256 k-points): 6 s (1 k-point for the optics, 13 empty bands) and 94 s (21 empty bands) on 4 vCPUs (AMD EPYC).", "Together these used 11 vCPU-minutes."]}}